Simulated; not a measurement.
{"formula": "CsInH", "space_group": "R-3m", "property": "plasma frequency and Fermi velocity", "method": {"name": "r²SCAN+rVV10", "program": "The DFT code and BoltzTraP2 26.3.1", "known_error": "In our tests on 28 metals, its plasma frequencies missed the measured ones by 13% in the median and were mostly too high, most of all in the magnets Fe and FeSn, at 1.7 and 2.6 times the measured."}, "notes": ["BoltzTraP2 interpolated the bands from 12512 irreducible k-points. The sums over the Fermi surface are at 300 K, without spin–orbit coupling. The plasma frequency is Drude's, unscreened. All electrons are taken to have one mean free path λ, which isn't calculated. Correlations that make electrons heavier are left out."], "caution": "Some of these results are doubtful; see the notes after them.", "structure": {"cell": {"a": 5.248, "c": 22.951}, "sites": [["Cs", "6c", 0, 0, 0.1038], ["In", "6c", 0, 0, 0.3251], ["H", "6c", 0, 0, 0.2419]], "relaxed_in": "r²SCAN+rVV10", "starting_structure": "a calculated one from the Alexandria database"}, "values": {"plasma_frequency_eV": 0.55, "rms_fermi_velocity_1e5_m_per_s": 4.31, "resistivity_times_mean_free_path_1e-16_ohm_m2": 966, "lowest_plasma_frequency_eV": 0.07, "highest_plasma_frequency_eV": 0.67, "resistivity_times_mean_free_path_along_best_axis_1e-16_ohm_m2": 654, "resistivity_times_mean_free_path_along_worst_axis_1e-16_ohm_m2": null}, "ground_state": {"method": "r²SCAN+rVV10", "program": "dft", "energy_above_hull_meV_per_atom": 0, "magnetic_order": "none"}, "notes_on_the_results": {"notes": ["The plasma frequency is 0.67 eV in the ab plane and 0.07 along c, with a root mean square of 0.55. On their own k-mesh, these sums have 0.019 states per eV and atom at the Fermi level.", "The resistivity times λ is 654 × 10⁻¹⁶ Ω m² in the ab plane and 20000 along c, with a harmonic mean of 966. A product of over 999 isn't given as a value, since it is only rough, and the k-mesh's noise can make it far too low.", "A plasma frequency under 0.2 eV may be mostly the k-mesh's noise.", "In this method it has few carriers, whose number rests on a slight overlap of the bands, so these figures are only rough.", "The remaining notes are on the crystal's structure and ground state.", "The ground state's bands, in r²SCAN+rVV10, touch or overlap only slightly, and that functional can close a real gap."]}, "run_times": {"this_property": ["r²SCAN+rVV10 single point with band energies (6 atoms, 256 k-points, bands at 48 k-points): 16 s on 4 vCPUs (Intel Xeon).", "r²SCAN+rVV10 single point with band energies, 15 runs (6 atoms, 256 k-points): from 4 s (bands at 320 k-points) to 61 s (bands at 2,233 k-points) on 16 vCPUs, summing to 5.7 min.", "BoltzTraP2, band interpolation and Boltzmann transport, 5 runs (6 atoms, 3 bands): from 3 s (48 irreducible k-points) to 37 s (2,233 irreducible k-points) on 4 vCPUs (AMD EPYC), summing to 53 s.", "BoltzTraP2, band interpolation and Boltzmann transport, 2 runs (6 atoms, 3 bands): 2.9 min (5,975 irreducible k-points) and 11 min (12,512 irreducible k-points) on 32 vCPUs (AMD EPYC).", "Together these used 9.0 vCPU-hours."]}}